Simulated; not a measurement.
{"formula": "C20H22CuN4O8", "space_group": "P-1", "property": "orbital make-up of the electronic states", "method": {"name": "r²SCAN+rVV10, with Löwdin's projections of the states", "program": "our DFT code", "known_error": "In our tests on 61 crystals, our DFT code and VASP agreed within 0.05 eV on a centre and 1 point on a share nine times in ten, but another choice of orbitals often changes a share by 10 to 60% of itself, and typically moves a centre by 0.1 eV, or by 0.3 for an early metal's d and 0.7 for a metal's p."}, "notes": ["Our DFT code projects the states on free atoms' orbitals, made orthogonal by Löwdin's method, and our own script averages over energy, so counts and shares are approximate.", "A shell's centre is the mean energy of the middle 80% of its filled states, over all its element's atoms, and its marks are the means around their 10% and 90% points. Its count includes its share of the bonds, so a formally empty shell has one too.", "Energies are from the valence-band top, and states are counted down to −12 eV. A shell may have gaps between its marks, so its centre is a mean and needn't be a level. Weight in a distant band can pull a mark far out, and the centre too.", "The shares of the highest filled and the lowest empty state are means over any states that are degenerate with them. Those within 0.3 eV can differ, since a flatter band nearby can outweigh that state.", "The rest of the states lies in shells that aren't named, such as most elements' outer s, or in no orbital, as between the atoms. Most metals' empty p shells aren't projected on, so their neighbours' counts and shares take in part of that weight.", "The remaining notes are on the crystal's structure and ground state.", "r²SCAN binds monovalent Cu in oxides too weakly against divalent Cu and the metal, by about 0.1 eV for each Cu atom in our test against measurement. So it makes Cu₂O unstable against CuO and Cu, though the real one is stable.", "Without a U, the gap in r²SCAN+rVV10 of a compound with moments on an open d shell can be several times too narrow.", "r²SCAN+rVV10 can choose the wrong magnetic order, or give one to a crystal that really has none."], "caution": "Some of these results are doubtful; see the notes after them.", "values": {"filled_shells": {"N 2p": {"electrons_per_atom": 3.7, "centre_eV": -5.96, "lower_mark_eV": -10.9, "upper_mark_eV": -2.2}, "H 1s": {"electrons_per_atom": 0.6, "centre_eV": -7.06, "lower_mark_eV": -10.5, "upper_mark_eV": -3.8}, "Cu 3d": {"electrons_per_atom": 9.2, "centre_eV": -2.14, "lower_mark_eV": -4.8, "upper_mark_eV": -0.7}, "C 2p": {"electrons_per_atom": 2.7, "centre_eV": -5.37, "lower_mark_eV": -10.2, "upper_mark_eV": -1.2}, "O 2p": {"electrons_per_atom": 4.9, "centre_eV": -4.09, "lower_mark_eV": -8.2, "upper_mark_eV": -1.5}}, "shares_within_0.3_eV_of_the_valence_band_top_percent": {"C 2p": 93, "N 2p": 4, "O 2p": 2, "the rest": 1}, "shares_within_0.3_eV_of_the_conduction_band_bottom_percent": {"Cu 3d": 65, "O 2p": 12, "N 2p": 11, "H 1s": 1, "C 2p": 1, "the rest": 10}, "shares_of_the_highest_filled_state_percent": {"C 2p": 93, "N 2p": 4, "O 2p": 1, "Cu 3d": 1, "the rest": 1}, "shares_of_the_lowest_empty_state_percent": {"Cu 3d": 65, "N 2p": 11, "O 2p": 11, "H 1s": 1, "C 2p": 1, "the rest": 11}, "other_spins_edge_below_the_valence_band_top_eV": 0.0, "other_spins_edge_above_the_conduction_band_bottom_eV": 1.04, "top_and_bottom_have_opposite_spins": false}, "structure": {"cell": {"a": 6.289, "b": 6.577, "c": 12.033, "alpha": 96.29, "beta": 96.24, "gamma": 103.34}, "sites": [["N", "2i", 0.2353, 0.1173, 0.1261], ["N", "2i", 0.4288, 0.7487, 0.7879], ["H", "2i", -0.0126, 0.6483, 0.4085], ["H", "2i", 0.049, 0.6267, 0.9176], ["H", "2i", 0.0813, 0.0515, 0.2719], ["H", "2i", 0.1313, 0.7306, 0.6115], ["H", "2i", 0.1881, 0.6944, 0.0445], ["H", "2i", 0.1539, 0.2801, 0.8412], ["H", "2i", 0.2103, 0.2001, 0.4697], ["H", "2i", 0.2659, 0.6718, 0.7771], ["H", "2i", 0.3786, 0.2204, 0.8468], ["H", "2i", 0.3562, 0.2723, 0.6723], ["H", "2i", 0.4992, 0.2255, 0.0327], ["Cu", "1a", 0, 0, 0], ["C", "2i", 0.1631, 0.6818, 0.4361], ["C", "2i", 0.2113, 0.6195, 0.2329], ["C", "2i", 0.2319, 0.1169, 0.2396], ["C", "2i", 0.2446, 0.7269, 0.5498], ["C", "2i", 0.3046, 0.6772, 0.3548], ["C", "2i", 0.3864, 0.2317, 0.4962], ["C", "2i", 0.4422, 0.2007, 0.2955], ["C", "2i", 0.4418, 0.2004, 0.1121], ["C", "2i", 0.4713, 0.7657, 0.5857], ["C", "2i", 0.4683, 0.2737, 0.6098], ["O", "2i", 0.0052, 0.5351, 0.2084], ["O", "2i", 0.1158, 0.7447, 0.9787], ["O", "2i", 0.2244, 0.1672, 0.8571], ["O", "2i", 0.3368, 0.6567, 0.1589]], "relaxed_in": "r²SCAN+rVV10", "starting_structure": "a measured one from the Crystallography Open Database"}, "ground_state": {"method": "r²SCAN+rVV10", "program": "our DFT code", "energy_above_hull_meV_per_atom": 159, "magnetic_order": "ferromagnetic", "kind_of_order_is_decided_in_this_method": false}, "notes_on_the_results": {"notes": ["What a shell has below the lowest energy that is counted, as in the 2s bands of N, O and F, is left out, so its count can be short. That limit may run through a band here, so the marks and centres of N 2p, H 1s and C 2p may depend on it.", "The remaining notes are on the crystal's structure and ground state.", "Its volume ends 6% smaller than in the measured structure from which it began. The calculation leaves out thermal and zero-point expansion.", "The magnetic order is undecided, since the lowest states are too close to rank with confidence."]}, "run_times": {"this_property": ["Our DFT code, r²SCAN+rVV10 single point with density of states (55 atoms, 48 k-points, 405-point k-mesh for the density of states, spin-polarised): 4.3 min on 16 vCPUs (AMD EPYC)."]}}